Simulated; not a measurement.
{"formula": "MgZnPtO4", "space_group": "Imma", "property": "orbital make-up of the electronic states", "method": {"name": "r²SCAN, with Löwdin's projections of the states", "program": "our DFT code", "known_error": "In our tests on 61 crystals, our DFT code and VASP agreed within 0.05 eV on a centre and 1 point on a share nine times in ten, but another choice of orbitals often changes a share by 10 to 60% of itself, and typically moves a centre by 0.1 eV, or by 0.3 for an early metal's d and 0.7 for a metal's p."}, "notes": ["Our DFT code projects the states on free atoms' orbitals, made orthogonal by Löwdin's method, and our own script averages over energy, so counts and shares are approximate.", "A shell's centre is the mean energy of the middle 80% of its filled states, over all its element's atoms, and its marks are the means around their 10% and 90% points. Its count includes its share of the bonds, so a formally empty shell has one too.", "What a shell has below the lowest energy that is counted, as in the 2s bands of N, O and F, is left out, so its count can be short.", "In our tests against measurement (in arXiv:1505.05245 and arXiv:2007.11150), r²SCAN put the d states of Zn and Cd 1.6 to 3.2 eV too high.", "Energies are from the valence-band top, and states are counted down to −12 eV, or −17 for Zn 3d. A shell may have gaps between its marks, so its centre is a mean and needn't be a level. Weight in a distant band can pull a mark far out, and the centre too.", "The shares of the highest filled and the lowest empty state are means over any states that are degenerate with them. Those within 0.3 eV can differ, since a flatter band nearby can outweigh that state.", "The rest of the states lies in shells that aren't named, such as most elements' outer s, or in no orbital, as between the atoms. Most metals' empty p shells aren't projected on, so their neighbours' counts and shares take in part of that weight.", "These states are calculated without spin–orbit coupling, which would split Pt 5d.", "The remaining notes are on the crystal's structure and ground state.", "The gap of an oxide of Zn, Cd, In or tetravalent Sn in r²SCAN is often half the real one."], "structure": {"cell": {"a": 5.913, "b": 6.125, "c": 8.488}, "sites": [["Mg", "4c", 0.25, 0.25, 0.25], ["Zn", "4e", 0, 0.25, 0.6479], ["Pt", "4a", 0, 0, 0], ["O", "8h", 0, 0.0215, 0.2384], ["O", "8i", 0.2263, 0.25, 0.0025]], "relaxed_in": "r²SCAN", "starting_structure": "a calculated one from the Alexandria database"}, "values": {"filled_shells": {"Zn 3d": {"electrons_per_atom": 9.9, "centre_eV": -5.32, "lower_mark_eV": -6.5, "upper_mark_eV": -3.3}, "Pt 5d": {"electrons_per_atom": 7.7, "centre_eV": -3.99, "lower_mark_eV": -7.1, "upper_mark_eV": -0.8}, "O 2p": {"electrons_per_atom": 5.2, "centre_eV": -3.85, "lower_mark_eV": -6.9, "upper_mark_eV": -1.2}}, "shares_within_0.3_eV_of_the_valence_band_top_percent": {"O 2p": 58, "Pt 5d": 38, "Zn 3d": 2, "the rest": 2}, "shares_within_0.3_eV_of_the_conduction_band_bottom_percent": {"Pt 5d": 49, "O 2p": 29, "the rest": 22}, "shares_of_the_highest_filled_state_percent": {"O 2p": 59, "Pt 5d": 38, "Zn 3d": 1, "the rest": 1}, "shares_of_the_lowest_empty_state_percent": {"Pt 5d": 47, "O 2p": 20, "the rest": 32}}, "ground_state": {"method": "r²SCAN", "program": "our DFT code", "energy_above_hull_meV_per_atom": 0, "magnetic_order": "none"}, "run_times": {"this_property": ["Our DFT code, r²SCAN single point with density of states (14 atoms, 5×5×5 k-mesh, 12×12×12 k-mesh for the density of states): 16 s on 16 vCPUs (AMD EPYC)."]}}